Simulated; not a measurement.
{"material": "amorphous SiO₂/largely crystalline HfO₂ with an oxide layer of 50% Mg and 50% Sr, at 10.9×10¹⁴ cations/cm²", "family": "thinner and thicker dipole layers between amorphous silica and largely crystalline hafnia", "design": {"dopant": "Mg", "codopant": "Sr", "share": 50, "cations": 12}, "added_cations_1e14_per_cm2": {"Mg": 5.44, "Sr": 5.44}, "method": "Learned potentials made this structure. NEP89 quenched the two films, and PET-MAD relaxed them, and then, with every mass set to 25 u, melted the middle of the stack at 5000 K, held it at 3200 K for 4.5 ps, cooled it to 1400 K in 9 ps and then to 100 K, and relaxed it. r²SCAN at 500 eV (PAW, Γ point, dipole correction) then relaxed it for up to 12 steps, towards 0.12 eV/Å. Atoms tagged 0 stayed where the potentials put them, and those tagged 2 moved as one body. The undoped stacks' and crystalline oxides' values were calculated beforehand in the DFT code, with the same PAW files. A threshold shift is the vacuum step of a blank, which is the same stack with a layer of HfO₂, less this stack's. The blank's layer has as many cations as this one. What HSE06 adds to the blank is taken from a blank with eight. No cell was tested for whether bonds still join the silica to the hafnia.", "check_against_measurements": "At this dose the method failed its check. With La, Al and Y, mean shifts from the blank were 0.37 V off, where predicting no shift gives 0.29, though the three came out in the measured order. From the stack with no layer, which wasn't the check's zero, they were 0.20 V off. The measured values were interpolated or scaled from other doses, and the other elements and quantities are unchecked at this one. Measured with Mg alone, in other stacks: −0.2 V (Ritzenthaler et al., ICICDT 2015) and −0.5 V (Sato et al., VLSI Symposium 2008), both at unknown doses. Measured with Sr alone, in other stacks: the most negative of five caps of unknown dose (Kirsch et al., Applied Physics Letters, 2008), whose shifts were 0.25 to 0.6 V in size (Sivasubramani et al., VLSI Symposium 2007).", "limits": "There is no silicon channel, gate metal or fixed charge, and the layer was put at the interface by hand. The potentials have no explicit long-range electrostatics. PET-MAD's energies favour large dipoles more than r²SCAN's do, so it probably exaggerates differences between layers. The slab's free faces can set its gap. The melt's height is fixed by an assumed volume for each oxide, which the added thickness mostly repeats.", "note": "This is one small glass. Its step scatters from glass to glass by 0.6 to 1.2 V, depending on the layer, so only the mean of many is a prediction. A state's shares are as the DFT code divides it among the atoms, and another division would give other shares.", "zero_of_the_shifts": "The blank only adds HfO₂ to HfO₂, which should shift nothing, yet its vacuum step lies 0.41 ± 0.05 V from that of the stack with no layer, for an unknown cause. So the zero of these shifts is unsure by about that much, and those from the blank were mostly more negative than the measured ones.", "threshold_shift_of_all_cells_V": {"mean": -1.234, "standard_error": 0.091, "cells": 128, "mean_from_the_stack_with_no_layer": -0.824}, "r2SCAN": {"vacuum_step_hafnia_less_silica_eV": -1.29, "slab_gap_eV": 3.882, "highest_filled_state_shares": {"O": 0.94, "Si": 0.05, "Hf": 0.0, "Sr": 0.0, "Mg": 0.01}, "lowest_empty_state_shares": {"O": 0.54, "Si": 0.02, "Hf": 0.25, "Sr": 0.12, "Mg": 0.07}, "threshold_shift_V": 0.546, "largest_force_left_eV_per_angstrom": 0.286, "dopants": {"Mg": {"effective_coordination_number": 3.87, "oxygen_bond_angstrom": 1.978, "share_of_its_oxygens_on_Si": 0.7, "share_of_its_oxygens_on_Hf": 0.3}, "Sr": {"effective_coordination_number": 5.24, "oxygen_bond_angstrom": 2.506, "share_of_its_oxygens_on_Si": 0.42, "share_of_its_oxygens_on_Hf": 0.65}}, "Si_O_Si_bridges": 41, "oxygens_on_one_Si": 14, "O_O_bonds": 0}, "structure_from_the_learned_potentials": {"cell_angstrom": [10.5, 10.5, 30.0], "elements": "O O O Si O Si O Si O O O Si Si O Si O Si O O Si O O O Si Si O O O Si Si O Si O Si O Si O Si O Si O O Si O Si O O O O Si O O O O O O O O O O Si O Si O Si O O O O O Si O Hf Hf O Hf O O O O O O Hf O Hf Hf O Hf O Hf O O O O O Hf Hf Hf O O Hf O Hf O O O O Hf Hf O O O Hf O O O Hf O O Hf O O O Hf O O O O O O Hf O Hf O O O Hf O O Hf O O Hf O O Sr Sr Mg O O Sr O O O Mg Mg O Sr O O Mg O Mg O Sr Sr O Mg", "tags": "111010011010001111101001000000111001010101100100101101010011110010001110222112122122121111221112111212121121212122121122212221212111212212121221111111111111111111111111", "positions_angstrom": [[2.372, 5.364, 9.978], [2.11, 0.49, 12.165], [4.569, 0.785, 10.129], [3.048, 6.274, 8.71], [5.791, 6.016, 10.147], [3.704, 4.766, 6.244], [3.866, 1.414, 7.755], [1.931, 9.397, 11.906], [8.604, 7.532, 11.787], [5.513, 8.206, 5.63], [4.202, 2.396, 12.3], [8.765, 9.824, 6.562], [5.03, 0.634, 8.572], [2.208, 0.648, 5.806], [9.621, 8.589, 11.311], [6.562, 1.296, 11.736], [5.705, 7.418, 9.296], [8.842, 10.097, 11.35], [8.61, 1.767, 10.042], [8.962, 6.721, 6.754], [9.225, 5.264, 13.836], [8.94, 5.704, 8.033], [10.147, 10.12, 5.718], [0.138, 5.308, 13.093], [7.987, 1.631, 8.549], [7.657, 6.452, 5.783], [0.04, 3.918, 9.19], [5.44, 9.821, 7.68], [5.764, 9.775, 6.073], [8.961, 4.293, 8.83], [2.862, 8.406, 12.818], [2.833, 6.845, 13.439], [2.164, 9.149, 10.29], [3.611, 1.467, 6.154], [2.461, 5.691, 5.641], [6.503, 4.707, 10.744], [8.666, 0.412, 7.752], [6.187, 10.457, 14.678], [1.766, 6.825, 7.888], [0.88, 9.575, 9.385], [6.324, 6.992, 7.827], [7.965, 4.42, 10.088], [1.218, 2.287, 12.629], [6.371, 1.542, 8.622], [6.106, 6.777, 6.222], [10.18, 1.796, 12.17], [8.414, 3.063, 7.9], [5.112, 5.533, 5.818], [10.2, 8.518, 9.767], [1.471, 6.856, 6.279], [6.232, 8.653, 10.125], [0.411, 0.538, 9.95], [4.819, 0.511, 5.478], [1.238, 6.389, 13.643], [8.879, 8.308, 7.158], [5.397, 3.469, 10.415], [3.632, 4.993, 7.865], [3.628, 3.132, 5.832], [0.146, 5.31, 11.441], [6.82, 1.486, 14.779], [9.672, 0.919, 10.88], [3.612, 5.774, 12.578], [1.202, 9.896, 6.224], [1.726, 8.403, 5.745], [5.236, 1.938, 11.14], [1.096, 9.805, 7.829], [4.09, 7.516, 8.908], [7.354, 10.024, 5.746], [6.771, 9.475, 13.534], [1.781, 3.191, 11.236], [1.035, 4.454, 10.395], [10.402, 6.494, 6.012], [4.134, 9.329, 24.088], [9.39, 9.324, 24.1], [5.28, 0.576, 24.522], [3.075, 9.153, 20.256], [9.905, 2.673, 19.39], [0.354, 2.324, 22.704], [9.515, 5.427, 18.886], [5.606, 5.828, 22.703], [5.276, 4.078, 24.517], [4.137, 4.281, 20.476], [4.13, 5.825, 24.088], [8.136, 2.324, 22.517], [5.931, 0.683, 18.613], [1.471, 0.576, 22.986], [4.892, 1.379, 17.06], [4.576, 5.41, 16.018], [2.215, 9.245, 18.534], [0.546, 4.084, 18.568], [0.357, 9.325, 22.705], [8.132, 5.827, 22.517], [9.524, 0.315, 20.52], [8.173, 7.318, 15.76], [4.68, 1.941, 19.7], [1.466, 7.574, 22.982], [5.81, 3.836, 19.453], [2.904, 2.439, 20.424], [7.784, 7.835, 18.592], [2.84, 0.58, 24.461], [8.164, 8.877, 16.892], [0.033, 7.57, 24.515], [2.785, 5.813, 20.4], [5.276, 7.576, 24.519], [7.346, 3.998, 20.881], [6.882, 0.532, 20.847], [8.094, 0.576, 24.479], [5.746, 7.5, 18.985], [4.131, 2.325, 24.09], [4.911, 9.464, 19.092], [2.879, 5.822, 22.499], [9.45, 7.704, 20.552], [1.468, 4.074, 22.983], [2.885, 9.336, 22.5], [2.16, 0.552, 20.715], [5.611, 9.328, 22.709], [8.374, 2.021, 20.422], [7.125, 2.412, 18.776], [2.837, 4.077, 24.456], [9.388, 2.321, 24.1], [0.351, 5.823, 22.7], [5.043, 4.077, 17.621], [8.091, 7.576, 24.474], [6.722, 4.076, 22.999], [0.033, 4.072, 24.518], [3.252, 3.926, 15.812], [2.884, 2.323, 22.499], [1.572, 4.061, 20.825], [2.837, 7.578, 24.451], [4.559, 0.009, 14.579], [8.251, 6.099, 20.333], [0.211, 3.85, 16.655], [9.386, 5.822, 24.099], [4.918, 7.002, 17.266], [8.09, 4.075, 24.473], [8.14, 9.333, 22.518], [8.225, 9.315, 20.35], [0.038, 0.573, 24.52], [1.759, 7.62, 20.823], [6.726, 0.577, 23.003], [6.841, 7.659, 20.895], [5.61, 2.326, 22.71], [6.721, 7.577, 23.0], [2.087, 2.562, 18.555], [4.169, 7.271, 20.196], [3.85, 9.082, 16.417], [7.25, 6.856, 13.516], [3.706, 4.203, 11.558], [10.022, 9.35, 17.155], [6.596, 5.662, 19.137], [7.918, 2.93, 13.133], [7.731, 10.301, 18.534], [0.41, 8.93, 12.254], [6.253, 4.605, 15.337], [5.896, 2.704, 15.964], [3.583, 2.78, 17.377], [1.912, 5.635, 18.627], [0.473, 0.569, 18.566], [1.866, 1.893, 14.095], [6.447, 9.757, 16.175], [6.842, 9.794, 11.597], [3.568, 6.924, 14.922], [1.478, 3.481, 15.21], [6.655, 4.741, 12.315], [0.412, 7.575, 18.59], [8.569, 5.145, 16.317], [0.743, 3.799, 13.414], [3.483, 1.035, 13.462]]}, "structure_after_r2SCAN": {"cell_angstrom": [10.5, 10.5, 30.0], "elements": "O O O Si O Si O Si O O O Si Si O Si O Si O O Si O O O Si Si O O O Si Si O Si O Si O Si O Si O Si O O Si O Si O O O O Si O O O O O O O O O O Si O Si O Si O O O O O Si O Hf Hf O Hf O O O O O O Hf O Hf Hf O Hf O Hf O O O O O Hf Hf Hf O O Hf O Hf O O O O Hf Hf O O O Hf O O O Hf O O Hf O O O Hf O O O O O O Hf O Hf O O O Hf O O Hf O O Hf O O Sr Sr Mg O O Sr O O O Mg Mg O Sr O O Mg O Mg O Sr Sr O Mg", "tags": "111010011010001111101001000000111001010101100100101101010011110010001110222112122122121111221112111212121121212122121122212221212111212212121221111111111111111111111111", "positions_angstrom": [[2.335, 5.402, 9.987], [2.078, -0.344, 12.576], [4.571, 0.675, 10.11], [3.048, 6.274, 8.71], [5.742, 5.924, 10.12], [3.704, 4.766, 6.244], [3.866, 1.414, 7.755], [1.856, 8.765, 11.91], [8.252, 7.54, 11.632], [5.513, 8.206, 5.63], [4.147, 2.104, 12.236], [8.765, 9.824, 6.562], [5.03, 0.634, 8.572], [2.208, 0.648, 5.806], [9.496, 8.373, 11.208], [6.614, 1.146, 11.723], [5.694, 7.368, 9.302], [8.929, 9.964, 11.41], [8.652, 1.666, 10.026], [8.962, 6.721, 6.754], [9.098, 5.701, 13.907], [8.94, 5.704, 8.033], [10.147, 10.12, 5.718], [-0.091, 5.402, 13.116], [7.987, 1.631, 8.549], [7.657, 6.452, 5.783], [0.04, 3.918, 9.19], [5.44, 9.821, 7.68], [5.764, 9.775, 6.073], [8.961, 4.293, 8.83], [2.81, 7.603, 12.512], [2.858, 6.372, 13.534], [2.056, 8.82, 10.261], [3.611, 1.467, 6.154], [2.461, 5.691, 5.641], [6.487, 4.644, 10.752], [8.666, 0.412, 7.752], [6.077, 10.42, 14.724], [1.766, 6.825, 7.888], [0.853, 9.435, 9.366], [6.324, 6.992, 7.827], [7.962, 4.38, 10.089], [0.861, 2.592, 12.643], [6.371, 1.542, 8.622], [6.106, 6.777, 6.222], [10.13, 1.664, 12.142], [8.414, 3.063, 7.9], [5.112, 5.533, 5.818], [10.074, 8.453, 9.662], [1.471, 6.856, 6.279], [6.184, 8.61, 10.131], [0.49, 0.398, 10.012], [4.819, 0.511, 5.478], [1.296, 5.846, 13.905], [8.879, 8.308, 7.158], [5.418, 3.346, 10.49], [3.632, 4.993, 7.865], [3.628, 3.132, 5.832], [0.094, 5.455, 11.465], [6.755, 1.421, 14.776], [9.694, 0.774, 10.854], [3.65, 5.142, 12.961], [1.202, 9.896, 6.224], [1.726, 8.403, 5.745], [5.272, 1.76, 11.145], [1.096, 9.805, 7.829], [4.09, 7.516, 8.908], [7.354, 10.024, 5.746], [6.705, 9.408, 13.63], [1.606, 3.338, 11.331], [0.965, 4.584, 10.394], [10.402, 6.494, 6.012], [4.168, 9.114, 24.02], [9.425, 9.109, 24.032], [5.315, 0.361, 24.454], [3.118, 8.95, 20.196], [9.856, 2.476, 19.232], [0.389, 2.109, 22.636], [9.543, 5.278, 18.858], [5.641, 5.612, 22.635], [5.311, 3.863, 24.449], [4.152, 4.086, 20.421], [4.164, 5.61, 24.02], [8.171, 2.109, 22.449], [5.931, 0.517, 18.446], [1.506, 0.361, 22.918], [4.804, 1.306, 17.002], [4.589, 5.27, 15.982], [2.25, 9.045, 18.481], [0.533, 3.915, 18.496], [0.392, 9.11, 22.637], [8.166, 5.612, 22.449], [9.56, 0.136, 20.52], [7.88, 7.309, 15.831], [4.716, 1.751, 19.626], [1.501, 7.359, 22.914], [5.813, 3.688, 19.373], [2.943, 2.238, 20.35], [7.717, 7.9, 18.538], [2.875, 0.365, 24.393], [8.162, 8.9, 16.848], [0.068, 7.355, 24.447], [2.8, 5.613, 20.341], [5.311, 7.361, 24.451], [7.342, 3.791, 20.802], [6.892, 0.32, 20.786], [8.129, 0.361, 24.411], [5.768, 7.322, 18.917], [4.166, 2.11, 24.022], [4.957, 9.299, 19.04], [2.914, 5.607, 22.431], [9.45, 7.521, 20.456], [1.502, 3.859, 22.915], [2.92, 9.121, 22.432], [2.202, 0.344, 20.642], [5.646, 9.114, 22.641], [8.347, 1.79, 20.282], [7.071, 2.284, 18.629], [2.871, 3.862, 24.388], [9.423, 2.106, 24.032], [0.386, 5.608, 22.632], [4.983, 3.958, 17.575], [8.126, 7.361, 24.406], [6.756, 3.861, 22.931], [0.068, 3.858, 24.45], [3.163, 3.905, 15.792], [2.918, 2.108, 22.431], [1.59, 3.859, 20.762], [2.872, 7.363, 24.383], [4.458, -0.053, 14.588], [8.272, 5.895, 20.314], [0.188, 3.907, 16.575], [9.42, 5.607, 24.031], [4.878, 6.847, 17.231], [8.125, 3.86, 24.405], [8.175, 9.118, 22.45], [8.241, 9.155, 20.294], [0.072, 0.358, 24.452], [1.788, 7.42, 20.753], [6.76, 0.362, 22.935], [6.869, 7.423, 20.828], [5.645, 2.111, 22.642], [6.756, 7.362, 22.932], [2.059, 2.383, 18.5], [4.197, 7.061, 20.121], [3.779, 8.924, 16.391], [7.041, 6.846, 13.538], [3.686, 3.886, 11.606], [10.073, 9.147, 17.072], [6.709, 5.493, 18.984], [7.834, 2.821, 13.157], [7.887, 10.364, 18.505], [0.312, 8.222, 12.16], [6.282, 4.471, 15.324], [5.921, 2.62, 16.032], [3.489, 2.688, 17.27], [1.932, 5.44, 18.568], [0.484, 0.37, 18.538], [1.839, 2.172, 13.817], [6.362, 9.817, 16.287], [6.916, 9.612, 11.653], [3.557, 6.802, 14.936], [1.41, 3.806, 15.053], [6.681, 4.686, 12.317], [0.443, 7.389, 18.529], [8.47, 5.171, 16.399], [-0.011, 3.744, 13.419], [3.259, 0.849, 13.399]]}, "run_times": ["melt and quench of 2 cells with the learned potential PET-MAD, 64 runs (168 atoms): 3,238 to 5,884 s each on 4 vCPUs (AMD EPYC, Intel Xeon).", "r²SCAN relaxation, 128 runs (168 atoms): 125 to 979 s each on 16 vCPUs (AMD EPYC, Intel Xeon).", "HSE06 single point, 4 runs (168 atoms): 448 to 914 s each on 16 vCPUs (AMD EPYC, Intel Xeon)."]}